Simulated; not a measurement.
{"formula": "Na2Ca(SO4)2", "space_group": "C2/c", "property": "large polarons", "method": {"name": "r²SCAN, by Fröhlich's model and Feynman's solution of it, from the band masses, the Born charges and the vibrations at Γ", "program": "dft", "known_error": "In our tests on six simple semiconductors and halides, the electrons' coupling lay within 20% of the value that follows from measurements in five (listed by Devreese, arXiv:cond-mat/0004497) and was half of it in CuCl (whose measured phonon we took from memory), and holes, edges of d or f bands and compounds of Pb, Bi or Po weren't tested."}, "notes": ["Masses are in electron masses, at the polar phonons' energy from each band edge, and α is the Fröhlich coupling. The model leaves out short-range forces, which can trap a carrier whatever its α.", "Here k is in the reciprocal vectors of the cell that is given.", "The remaining notes are on the crystal's structure and ground state.", "The gap in r²SCAN is typically 20 to 30% too narrow, by our tests."], "values": {"electron_frohlich_coupling": 3.7, "electron_polaron_binding_meV": 187, "electron_polaron_mass_m_e": 1.3, "hole_frohlich_coupling": 14.0, "hole_polaron_binding_meV": null, "hole_polaron_mass_m_e": null, "mean_longitudinal_polar_phonon_meV": 48}, "structure": {"cell": {"a": 10.04, "b": 8.278, "c": 8.473, "beta": 111.32}, "sites": [["Na", "8f", 0.1402, 0.0526, 0.4353], ["Ca", "4e", 0, 0.5604, 0.25], ["S", "8f", 0.1852, 0.285, 0.1891], ["O", "8f", 0.1134, 0.128, 0.1331], ["O", "8f", 0.1241, 0.4139, 0.0615], ["O", "8f", 0.1597, 0.2278, 0.7748], ["O", "8f", 0.1616, 0.3354, 0.3455]], "relaxed_in": "r²SCAN", "starting_structure": "a measured one from the Crystallography Open Database"}, "ground_state": {"method": "r²SCAN", "program": "dft", "energy_above_hull_meV_per_atom": 0, "magnetic_order": "none"}, "notes_on_the_results": {"notes": ["ε∞ is 2.37 and ε₀ is 7.14, and 1/ε∞ − 1/ε₀, as a mean over directions, is 0.281. The longitudinal polar modes that screen most lie between 20 and 150 meV. One mean stands for them only roughly.", "Electrons, at Γ: the conductivity mass is 0.54, and α uses ⟨√m⟩² = 0.54. Summed over the polar modes, α is 3.70, and with a mean phonon of 48 meV the length √(ħ/2mω) is 12.2 Å. The polaron is bound by 187 meV, and its mass is 1.3.", "Holes, at the zone-boundary point k = (0.5, 0.5, −0.5): the conductivity mass is 6.5, and α uses ⟨√m⟩² = 8.0. Summed over the polar modes, α is 14.01, and with a mean phonon of 49 meV the length √(ħ/2mω) is 3.1 Å. The polaron is bound by 1150 meV, and its mass is 8200. With the band's anisotropy, the coupling adds to the polaron's mass, to first order, as α = 20.56 would in a round band. By direction and band, the masses run from about 2.4 to 130 or more, so one mass stands for them only roughly. The polaron's binding and mass count as no value, since so strongly coupled a carrier may well trap itself and hop, which a large polaron's model doesn't describe. Many carriers would lie further from the edge than the band was followed, so the conductivity mass and the polaron's mass are rough.", "Each band within 0.12 eV of an edge is calculated out to 0.4 Å⁻¹ from it, and interpolated smoothly between the calculated directions. The conductivity mass is from the carriers' mean squared speed in those bands, by Boltzmann's weights. Their kT is set to two fifths of the phonons' energy, so that a parabolic band's current would be carried at that energy.", "For the coupling and the range of masses, a band is taken as a parabola in each direction, which understates α and the polaron's mass where it flattens further out. Where it doesn't reach the phonons' energy, the parabola is fitted where it comes nearest to that, and is rough. In the coupling, a split-off band counts by its Boltzmann factor at 300 K, or is left out if it's over 0.04 eV away and flat in some direction. A polaron's mass is the conductivity mass times the factor that Feynman's whole solution gives for the ellipsoid that best fits its band."]}, "run_times": {"this_property": ["r²SCAN DFPT Γ-point phonons, permittivity and Born charges with their ground state (26 atoms, 32 k-points, further k-points of its own for the field's response): 80 s on 16 vCPUs (AMD EPYC).", "r²SCAN single point with band energies, 2 runs (26 atoms, 32 k-points): 15 s (bands at 189 k-points) and 28 s (bands at 105 k-points) on 16 vCPUs (AMD EPYC).", "Together these used 33 vCPU-minutes."]}}